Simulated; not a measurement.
{"defect": "interstitial H", "place": "1.3 Å into the InAs from interface 1, the upper cation-terminated (001) face of InAs under HfO₂", "stack": "HfO₂ on In-terminated InAs(001)", "series": ["interstitial H in a stack of HfO₂ on In-terminated InAs(001), by its depth at interface 1, the upper cation-terminated (001) face of InAs under HfO₂"], "model": "The clean cell has 227 atoms and is 12.2 × 12.2 Å in the plane. It repeats 16 Å of InAs and 12 Å of amorphous HfO₂, with no vacuum. The cell is a periodic stack of 16 Å of InAs(001), at its own r²SCAN lattice in the plane, and 12 Å of amorphous HfO₂, of about 9.9 g/cm³. The channel's two faces have 35 In–O and 2 In–H bonds. The film has just enough oxygen to close every shell. The learned potentials NEP89 and PET-MAD melted the film and cooled it over about 160 ps, with restraints that kept the faces' chosen bonds, the layers and a small dipole, and kept it from crystallising. It was chosen from several such quenches for a clean gap and a weak field in the channel, in r²SCAN. r²SCAN made and undid 24 defects in it, to let it settle, and relaxed its atoms and its period. A real interface has many local structures, and this is only one model.", "method": "Plane-wave PAW DFT in our DFT code, with waves that fade out about a cutoff of 510 eV and end at 561, the one k-point (¼, ¼, ¼) and 0.01 eV of Gaussian smearing. The meta-GGA r²SCAN and the screened hybrid HSE06 each relaxed all the atoms, at a fixed lattice. The learned potential PET-MAD, which knows no charge, relaxed 74 starts near this site and proposed 32 forms. Rough neutral single points, and then the relaxed states' orbitals, suggested which charges could be stable with the Fermi level between about -1.6 and 2.5 eV on HSE06's scale below. No charge past ±4 was tried, nor past ±2 in a cell that differs from the clean one only by an O atom or an added H. r²SCAN relaxed the likeliest forms, and some that were built by rule, with the charge +1, 0 or −1. In each charge that it held, it also relaxed any new form among the lowest two that another learned potential found from those forms and 32 or more distortions. That search had two rounds, whose starts and forms are counted together, repeats included. The second had more and other distortions, and handed up to twice as many forms to r²SCAN. HSE06 relaxed the lowest of them and further starts, with the charge +1, 0 or −1. Each charge's lowest state was then solved again, in every functional, with a free spin and a search for lower electronic states. A charge counts only if it stays at the defect. Its periodic images are removed by this study's own solution of Komsa and Pasquarello's model, with a Gaussian charge and a fitted dipole between layers of calculated permittivity, lined up at the far atoms. As a check, HSE06 relaxed each state again in a cell of twice the area, without that search. A layer's band edges are calculated apart, in the same functional on a k-mesh, and lined up by the potential at its inner atoms. They are the bulk material's, and lack a thin layer's confinement, though a monolayer's are those of the lone sheet. A crystal's have r²SCAN's shift from spin–orbit coupling, which nothing else has, and a glass's lie in the tails of its bands. No energy has vibrations or temperature.", "known_errors": "Against 10 measured levels of dangling bonds at Si and SiC under SiO₂, HSE06 was 0.58 eV off on average (28% of the gap). That failed our check, as it did no better between like cases than predicting no change. On Si its +1/0 levels were on average 0.31 eV too low (28%), and its 0/−1 levels 0.13 eV too high (12%). On SiC those of a C adatom over a second-layer C, which may not be the measured centre, were 2.01 eV too high (62%). Against 46 measured levels of main-group defects in bulk crystals, placed in the middle of such stacks' channels, HSE06 gave a value for 43, and was 0.13 eV off on average (7% of the gap). That missed our marks, but beat predicting no change between like cases. Against 24 measured levels of transition metals placed likewise, HSE06 was 0.18 eV off on average (13% of the gap). That passed our check. Against 9 measured levels in insulators, which are less surely assigned, HSE06 gave a value for 7, and was 0.54 eV off on average (8% of the insulator's calculated gap), mostly too low. That missed our marks, but beat predicting no change between like cases. Against 36 measured valence offsets at insulators, HSE06 was 0.73 eV off on average (36% of their size), mostly too low. That missed our marks, but beat predicting no change between like cases. HSE06's isotropic hyperfine couplings were a median of 22% from 9 measured ones. That missed our marks, but beat predicting no change between like cases. A 4×4 k-mesh moved r²SCAN's formation energies of seven defects by up to 0.03 eV (about 1%) in a stack on Si that is 12 Å wide, and a Si vacancy's by 0.18 eV (about 5%) in one of 11 Å. The search for forms had one round unless the method says two, and it can miss a lower one, above all in a glass. After one round, a harder search put some charge over 0.1 eV lower in r²SCAN in 18 of 70 random defects, by 0.55 eV on average (19% of those formation energies) and up to 1.3. After two, a third round did so in 8 of 50 others, by 0.47 eV on average (23% of those formation energies) and up to 1.0. A state with fewer than two unpaired electrons had our DFT code's light search for lower electronic states, and its standard one lowered none of 180 such states. In 139 defects, VASP's r²SCAN levels on the same structures differed by 0.02 eV on average (0.8% of the first layer's HSE06 gap).", "notes": ["In HSE06's charge −1 the H is no atom or hydride, but still a proton on an anion, and each electron beyond charge +1 lies on the stack's own atoms beside it.", "In charge +1 it lies 1.1 Å into the amorphous HfO₂ from interface 1, the upper cation-terminated (001) face of InAs under HfO₂.", "In charge −1 it lies 0.7 Å into the amorphous HfO₂ from interface 1, the upper cation-terminated (001) face of InAs under HfO₂.", "At a level outside the gap of InAs, one of the two charges would in time give its carrier to those bands. It stays at the defect here, since this thin cell's gap is wider or its own atoms hold it."], "conventions": "Edges, levels and orbitals count from each functional's own valence edge of InAs, where that layer comes nearest to the defect. A formation energy has the Fermi level there, and exchanges atoms with H₂ molecules. Atoms keep their numbers in the clean stack. The near atoms' places count from the defect's centre, with z across the layers. Each is at its periodic image nearest that, so a bond may cross the cell's edge. An IAO charge is an atom's charge in our DFT code's intrinsic atomic orbitals. A distortion includes any shift of whole layers against each other, which so small a cell can exaggerate.", "band_edges_eV": {"HSE06": {"InAs": {"valence": 0.0, "conduction": 0.25}, "amorphous HfO₂": {"valence": -2.47, "conduction": 3.08}}, "HISS": {"InAs": {"valence": 0.0, "conduction": 0.55}, "amorphous HfO₂": {"valence": -2.96, "conduction": 3.39}}, "TASK": {"InAs": {"valence": 0.0, "conduction": 0.57}, "amorphous HfO₂": {"valence": -2.03, "conduction": 3.29}}, "r²SCAN": {"InAs": {"valence": 0.0, "conduction": -0.02}, "amorphous HfO₂": {"valence": -1.95, "conduction": 2.5}}}, "lowest held charges as the Fermi level rises through the gap of InAs": {"HSE06": ["+1"], "HISS": ["+1"], "TASK": ["+1"], "r²SCAN": ["+1"]}, "charge_transition_levels": [{"charges": "+1/0", "eV": {"HSE06": 2.52, "HISS": 2.71, "TASK": 2.48, "r²SCAN": 2.2}, "against InAs": {"over the conduction edge": ["HSE06", "HISS", "TASK", "r²SCAN"]}, "in_HSE06": {"both_charges_can_be_the_lowest": false, "mass_weighted_distortion_angstrom_root_u": 14.0, "note": "The two charges differ in their bonds, so the distortion and any relaxation energy include that rebonding, which may have a barrier.", "from the edges of InAs, eV": {"over_valence": 2.52, "under_conduction": -2.28}, "from the edges of amorphous HfO₂, eV": {"over_valence": 5.0, "under_conduction": 0.56}, "at the fixed atoms of charge 0": {"vertical_level_eV": 0.42, "relaxation_energy_eV": 2.1}, "eV in a cell of twice the area": 2.57}}, {"charges": "+1/−1", "eV": {"HSE06": 0.96, "HISS": 1.18, "TASK": 0.96, "r²SCAN": 0.74}, "against InAs": {"over the conduction edge": ["HSE06", "HISS", "TASK", "r²SCAN"]}, "in_HSE06": {"both_charges_can_be_the_lowest": true, "mass_weighted_distortion_angstrom_root_u": 23.9, "note": "The two charges differ in their bonds, so the distortion and any relaxation energy include that rebonding, which may have a barrier.", "from the edges of InAs, eV": {"over_valence": 0.96, "under_conduction": -0.72}, "from the edges of amorphous HfO₂, eV": {"over_valence": 3.44, "under_conduction": 2.12}, "eV in a cell of twice the area": 0.97}}, {"charges": "0/−1", "eV": {"HSE06": -0.6, "HISS": -0.34, "TASK": -0.57, "r²SCAN": -0.72}, "against InAs": {"under the valence edge": ["HSE06", "HISS", "TASK", "r²SCAN"]}, "in_HSE06": {"both_charges_can_be_the_lowest": false, "mass_weighted_distortion_angstrom_root_u": 24.7, "note": "The two charges differ in their bonds, so the distortion and any relaxation energy include that rebonding, which may have a barrier.", "from the edges of InAs, eV": {"over_valence": -0.6, "under_conduction": 0.84}, "from the edges of amorphous HfO₂, eV": {"over_valence": 1.88, "under_conduction": 3.68}, "eV in a cell of twice the area": -0.63}}], "U = E(q+1) + E(q−1) − 2E(q), in eV, by q": {"0": {"HSE06": -3.12, "HISS": -3.05, "TASK": -3.05, "r²SCAN": -2.92}}, "charge_states": [{"charge": "+1", "formation_energy_eV": {"HSE06": -1.25, "HISS": -1.45, "r²SCAN": -0.95}, "in_HSE06": {"net_spin_moment_mu_B": 0, "atoms": [{"atom": "H228", "bonds_angstrom": {"O136": 0.961}, "iao_charge": 0.38}, {"atom": "Hf150", "bonds_angstrom": {"O96": 2.023, "O89": 2.033, "O194": 2.06, "O204": 2.186, "O155": 2.228, "O133": 2.324}, "iao_charge": 1.59, "iao_charge_in_the_clean_stack": 1.59}, {"atom": "O219", "bonds_angstrom": {"Hf141": 2.084, "Hf148": 2.121, "Hf117": 2.262}, "bond_angles_degrees": [96.9, 101.1, 126.0], "iao_charge": -0.8, "iao_charge_in_the_clean_stack": -0.78}], "new_bonds_angstrom": {"Hf117–O219": 2.26, "O136–H228": 0.96}, "broken_bonds_angstrom": {"Hf150–O219": 2.85}, "largest_move_of_a_host_atom_angstrom": {"within 5 Å": 0.58, "beyond": 0.18}, "included_correction_for_periodic_images_eV": 0.03, "near_atoms_angstrom": {"As80": [-0.66, 0.42, -0.59], "In83": [0.28, -1.68, 0.79], "In67": [0.98, 2.08, -2.0], "In88": [-1.9, 2.29, 0.79], "O95": [-0.33, 1.07, 2.89], "In72": [-2.29, -0.99, -2.15], "As73": [2.2, -2.64, -0.74], "O186": [0.57, -1.87, 2.95], "O223": [-1.23, -3.03, 1.43], "O91": [-0.19, 3.53, 1.24], "Hf163": [-0.96, -0.53, 3.86], "O89": [2.53, 1.99, 2.49], "H228": [-3.01, -1.45, 2.37], "Hf154": [0.66, 2.85, 2.94], "H100": [-2.98, 2.05, 2.11], "O136": [-2.9, -0.71, 2.96], "In68": [3.77, -0.93, -2.13], "O204": [3.36, -0.74, 3.91], "O133": [1.47, 2.36, 4.87], "Hf150": [3.49, 1.43, 4.19], "O96": [5.12, 1.77, 3.05], "Hf117": [-4.45, -0.4, 4.47], "O155": [2.97, 0.65, 6.21], "O194": [3.91, 3.29, 4.97], "O219": [5.84, 0.35, 5.39], "Hf141": [4.55, -0.76, 6.6], "Hf148": [-5.5, 1.65, 6.81]}}, "change of HSE06's formation energy in a cell of twice the area, eV": 0.03, "higher_forms_without_the_electronic_search": {"r²SCAN": [{"eV_higher": 0.1, "net_spin_moment_mu_B": 0, "new_bonds_angstrom": {"Hf117–O219": 2.24, "O136–H228": 0.98}, "broken_bonds_angstrom": {"Hf150–O219": 2.84}}, {"eV_higher": 0.21, "net_spin_moment_mu_B": 0, "new_bonds_angstrom": {"O223–H228": 0.99}}, {"eV_higher": 1.39, "net_spin_moment_mu_B": 0, "new_bonds_angstrom": {"As80–H228": 1.52, "In83–O93": 2.3}, "broken_bonds_angstrom": {"As80–In83": 4.12}}, {"eV_higher": 1.53, "net_spin_moment_mu_B": 0, "new_bonds_angstrom": {"As77–H228": 1.52}, "broken_bonds_angstrom": {"As77–In86": 3.46}}, {"eV_higher": 1.66, "net_spin_moment_mu_B": 0, "new_bonds_angstrom": {"As77–H228": 1.52}, "broken_bonds_angstrom": {"In69–As77": 3.49}}]}}, {"charge": "0", "formation_energy_eV": {"HSE06": 1.27, "HISS": 1.26, "r²SCAN": 1.24}, "in_HSE06": {"net_spin_moment_mu_B": 1, "atoms": [{"atom": "H228", "bonds_angstrom": {"As80": 1.551}, "iao_charge": -0.02}, {"atom": "In83", "bonds_angstrom": {"O223": 2.109, "O186": 2.196, "As73": 2.665}, "bond_angles_degrees": [75.7, 121.3, 124.8], "iao_charge": 0.62, "iao_charge_in_the_clean_stack": 0.74}, {"atom": "As80", "bonds_angstrom": {"H228": 1.551, "In88": 2.611, "In67": 2.658, "In72": 2.69}, "bond_angles_degrees": [98.6, 100.8, 102.9, 105.5, 119.7, 124.3], "iao_charge": -0.13, "iao_charge_in_the_clean_stack": -0.27}], "new_bonds_angstrom": {"As80–H228": 1.55}, "broken_bonds_angstrom": {"As80–In83": 3.56}, "largest_move_of_a_host_atom_angstrom": {"within 5 Å": 0.67, "beyond": 0.22}, "hirshfeld_spins": {"In83": 0.32, "As73": 0.15, "As80": 0.13, "O223": 0.05}, "hyperfine_couplings_MHz": [{"atom": "In83", "isotope": "In-115", "isotropic": 5526.1, "principal_values": [5448.7, 5463.5, 5666.0]}, {"atom": "As73", "isotope": "As-75", "isotropic": 429.9, "principal_values": [377.1, 379.9, 532.7]}, {"atom": "As80", "isotope": "As-75", "isotropic": 205.3, "principal_values": [156.7, 158.0, 301.3]}, {"atom": "O223", "isotope": "O-17", "isotropic": -47.9, "principal_values": [-64.7, -39.9, -39.2]}], "localised_orbitals": [{"eV": 0.53, "spin": "up", "filling": 1.0, "share_on_the_near_atoms": 0.75, "largest_shares": {"In83": 0.23, "As73": 0.16, "H228": 0.11, "As80": 0.1}}], "included_correction_for_periodic_images_eV": 0.0, "near_atoms_angstrom": {"H228": [0.0, 0.0, 0.0], "As80": [-0.83, 0.88, -0.97], "In83": [0.33, -1.95, 0.84], "O95": [-0.24, 1.01, 2.85], "In88": [-1.92, 2.48, 0.78], "In72": [-2.32, -0.99, -2.2], "In67": [1.04, 2.33, -2.19], "As73": [2.3, -2.67, -0.8], "O186": [0.58, -2.04, 3.02], "O223": [-1.22, -3.23, 1.49], "O91": [-0.15, 3.58, 1.3], "Hf163": [-0.95, -0.6, 3.74], "O136": [-2.76, -0.79, 2.92], "H100": [-2.92, 1.99, 2.09], "Hf154": [0.71, 2.78, 2.97], "O89": [2.59, 2.0, 2.54], "In68": [3.82, -0.88, -2.14]}}, "change of HSE06's formation energy in a cell of twice the area, eV": 0.08}, {"charge": "−1", "formation_energy_eV": {"HSE06": 0.67, "HISS": 0.92, "r²SCAN": 0.52}, "in_HSE06": {"net_spin_moment_mu_B": 0, "atoms": [{"atom": "H228", "bonds_angstrom": {"O223": 0.982}, "iao_charge": 0.38}, {"atom": "In83", "bonds_angstrom": {"As73": 2.92, "As80": 2.958}, "bond_angles_degrees": [87.1], "iao_charge": 0.26, "iao_charge_in_the_clean_stack": 0.74}, {"atom": "O186", "bonds_angstrom": {"Hf142": 2.076, "Hf163": 2.125, "Hf172": 2.293}, "bond_angles_degrees": [100.2, 100.3, 106.4], "iao_charge": -0.79, "iao_charge_in_the_clean_stack": -0.81}, {"atom": "O223", "bonds_angstrom": {"H228": 0.982, "Hf172": 2.066, "In86": 2.125}, "bond_angles_degrees": [106.8, 121.1, 122.7], "iao_charge": -0.77, "iao_charge_in_the_clean_stack": -0.81}], "new_bonds_angstrom": {"O223–H228": 0.98}, "broken_bonds_angstrom": {"In83–O186": 2.75, "In83–O223": 4.51}, "largest_move_of_a_host_atom_angstrom": {"within 5 Å": 1.97, "beyond": 0.15}, "included_correction_for_periodic_images_eV": 0.01, "near_atoms_angstrom": {"As80": [-0.5, 0.48, -0.62], "In83": [1.71, -0.36, 1.15], "In88": [-1.8, 2.3, 0.69], "O95": [-0.14, 1.04, 2.85], "In67": [0.93, 2.15, -2.07], "In72": [-2.18, -0.91, -2.11], "As73": [2.19, -2.55, -0.72], "O186": [0.55, -2.0, 3.04], "H228": [-2.24, -2.27, 2.03], "O91": [-0.12, 3.59, 1.29], "Hf163": [-0.87, -0.58, 3.74], "O136": [-2.69, -0.83, 2.88], "O223": [-1.79, -3.12, 1.82], "H100": [-2.83, 2.06, 2.07], "Hf154": [0.73, 2.88, 2.97], "O89": [2.62, 2.07, 2.55], "In68": [3.78, -1.0, -2.16], "Hf172": [-0.49, -4.04, 3.13], "Hf142": [1.79, -2.14, 4.69], "In86": [-2.78, -4.66, 0.76]}}, "change of HSE06's formation energy in a cell of twice the area, eV": 0.04, "higher_forms_without_the_electronic_search": {"r²SCAN": [{"eV_higher": 0.47, "net_spin_moment_mu_B": 0, "new_bonds_angstrom": {"O223–H228": 1.0}, "broken_bonds_angstrom": {"In83–O186": 2.53, "In83–O223": 3.37}}, {"eV_higher": 0.8, "net_spin_moment_mu_B": 0, "new_bonds_angstrom": {"In86–H228": 1.84}}, {"eV_higher": 0.86, "net_spin_moment_mu_B": 0, "new_bonds_angstrom": {"In87–H228": 1.78}}, {"eV_higher": 1.07, "net_spin_moment_mu_B": 0, "new_bonds_angstrom": {"In83–H228": 1.8, "Hf163–H228": 1.94}}, {"eV_higher": 1.47, "net_spin_moment_mu_B": 0, "new_bonds_angstrom": {"As80–H228": 1.51}, "broken_bonds_angstrom": {"As80–In83": 3.4, "In83–O186": 2.63}}, {"eV_higher": 1.72, "net_spin_moment_mu_B": 0, "new_bonds_angstrom": {"As80–H228": 1.53}, "broken_bonds_angstrom": {"In67–As80": 3.29}}]}}], "agreement_of_the_functionals": {"formation_energies_of_one_sign": "3 of 3"}, "run_times": ["r²SCAN relaxation in our DFT code, 26 runs (227 to 228 atoms): 196 to 1,625 s each on 16 vCPUs (AMD EPYC, AMD EPYC 9755, Intel Xeon, Intel Xeon 6975P-C, Intel Xeon Platinum 8375C).", "search of the defect's forms with the learned potential PET-MAD, 2 runs (228 atoms): 267 to 315 s each on 16 vCPUs (AMD EPYC, Intel Xeon).", "r²SCAN single point with a search for lower states in our DFT code, 5 runs (227 to 228 atoms): 218 to 1,170 s each on 32 vCPUs (AMD EPYC, Intel Xeon).", "r²SCAN rough single points on the proposed forms in our DFT code, 8 runs (228 atoms): 183 to 492 s each on 16 vCPUs (AMD EPYC, Intel Xeon).", "r²SCAN relaxation in our DFT code, 4 runs (228 atoms): 398 to 1,650 s each on 32 vCPUs (AMD EPYC 9755, Intel Xeon).", "relaxations with a learned potential, and not DFT, 6 runs (228 atoms): 10 to 24 s each on one shared H100.", "HSE06 relaxation in our DFT code (227 atoms): 31 s on one H200.", "HSE06 single point with a search for lower states in our DFT code (227 atoms): 84 s on one H200.", "HSE06 relaxation in our DFT code, 3 runs (228 atoms): 521 to 1,384 s each on 32 vCPUs (AMD EPYC).", "HSE06 single point with a search for lower states in our DFT code, 4 runs (228 atoms): 77 to 87 s each on one H100.", "HISS single point with a search for lower states in our DFT code, 3 runs (228 atoms): 95 to 105 s each on one H100.", "HISS single point with a search for lower states in our DFT code (227 atoms): 124 s on one H200.", "TASK single point with a search for lower states in our DFT code, 3 runs (228 atoms): 23 to 35 s each on one H100.", "TASK single point with a search for lower states in our DFT code (227 atoms): 225 s on 32 vCPUs (AMD EPYC).", "r²SCAN relaxation in our DFT code (227 atoms): 22 s on one H100.", "HSE06 relaxation in our DFT code (454 atoms): 1,822 s on 60 vCPUs (AMD EPYC).", "HSE06 relaxation in our DFT code, 3 runs (455 atoms): 87 to 200 s each on one H100."]}